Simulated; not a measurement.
{"subject": "Diffusion of one Mo adatom on one layer of pseudomorphic Ag on W(110)", "series": ["Adatoms on one layer of pseudomorphic Ag on W(110), in which the adatom changes", "Mo adatoms on W(110), with a pseudomorphic cap beneath them, in which the cap changes"], "substrate": "The cell has Ag₁₆W₄₈ and one adatom, in 10.95 × 10.95 Å at 109°, and is 22.2 Å high. It was cut from the bcc crystal (a = 3.162 Å in r²SCAN+rVV10), with close-packed rows along x, and its lowest 32 atoms are held. The added element's arrangement is a chosen model, begun on the sites that continue the metal's own stacking, and wasn't compared with others, such as mixed, clustered or misfitted ones. The clean slab was relaxed in each semilocal method, also from one random shake, after which it distorted by up to 0.31 Å in PBEsol (which lowers the cell by 0.06 eV) and by up to 0.29 Å in RPBE (which lowers the cell by 0.02 eV). Each method keeps its own lowest structure, and the others' began from r²SCAN+rVV10's. No other reconstruction was tried, whatever the real face does.", "method": {"r²SCAN+rVV10": "Plane-wave PAW in the DFT code, with a cutoff of 450 eV (the middle of a smooth one), 3 × 3 k-points centred on Γ, Gaussian smearing of 0.15 eV extrapolated to zero, and a dipole correction. Spin is collinear, with a free moment. Each site and saddle is converged to 0.03 eV/Å on DFT's own forces, and each saddle's DFT curvature along its path is negative or nearly zero, unless a doubt says otherwise. Forces had an SCF tolerance of 1e-6 eV an atom, which is looser than the default. Each energy had the default, and the program's search for lower electronic states.", "PBEsol": "Converged in the same way at its own lattice constant (-0.2%), with a cutoff of 420 eV. Its points began at r²SCAN+rVV10's, and it had no search of its own for other sites or paths.", "RPBE": "Converged in the same way at its own lattice constant (+1.1%), with a cutoff of 420 eV. Its points began at r²SCAN+rVV10's, and it had no search of its own for other sites or paths.", "search": "The learned potential PET-MAD-S v1.6.0 and then PET-OMat-S v1.0.0, corrected to this case's 17 r²SCAN+rVV10 points, proposed the structures. From 6 unlike places it found 1 site and traced 3 paths between sites, and 6 exchanges with one surface atom, of which DFT followed the lowest if it came within about 0.6 eV of the hops. Every energy here is DFT's, but which sites a saddle joins, and the stability of each point in other directions, rest on that corrected potential. An exchange that DFT didn't follow can still end far below the adatom's lowest site.", "left_out": "The energies have no zero-point or thermal part, and no spin–orbit coupling. The cell is neutral, and the surface has no defects but those named."}, "known_errors": ["No measurement on a strained, capped, alloyed or partly covered metal was compared. Against 87 measured barriers on flat faces, mostly of metals, r²SCAN+rVV10's median error is 26% (0.08 eV), more often too high than too low, which misses our mark of 20%. Between cases that share an adatom or a substrate and differ by over 0.1 eV, it has the right order in 169 of 186 pairs, with a mean error of 47% of the mean difference. The measurements have errors too, and those of different laboratories sometimes differ severalfold. On the 67 that all three have, the median errors are 25% in r²SCAN+rVV10, 26% in PBEsol and 19% in RPBE.", "Against 26 measured adsorption energies of metal atoms, nearly all on metals, r²SCAN+rVV10's median error is 26% (0.53 eV; always guessing the measured median gives 15%), and it binds too strongly in 21. That misses our mark of 10%.", "A harder search from other starts, begun on another potential, was made for 24 random cases of this sort. It changed none of 31 barriers by over 0.03 eV, and 2 more had a value in only one of the searches. Rearranged structures are only met by chance, and it met one over 0.1 eV below the usual search's lowest in 1 of those cases. In one its lowest site was 1.6 eV (20%) higher.", "In 15 random cases on flat metals, two more layers with a finer k-mesh and more vacuum changed barriers by a mean of 0.01 eV (2% of their mean size) and at most 0.03 eV, and adsorption energies by a mean of 0.04 eV (1% or less of their mean size) and at most 0.14 eV. In 1 case the larger cell gave no barrier. In one more the two cells' lowest sites were unlike structures, 2.8 eV apart.", "In 11 random cases on flat metals, a wider cell changed barriers by a mean of 0.01 eV (3% of their mean size) and at most 0.07 eV, and adsorption energies by a mean of 0.04 eV (1% of their mean size) and at most 0.11 eV. In one more the two cells' lowest sites were unlike structures, 1.1 eV apart."], "meanings": "An adsorption energy is from the clean slab and the free atom, and is negative where the atom binds. A barrier for hopping is the highest saddle on the lowest route that was found from the adatom's lowest site to a copy of it, less that site's energy. A structure counts as rearranged, and not as a site, if an atom of the slab has left its place, or if the adatom lies over 2 Å below where it would touch the slab from above (by covalent radii).", "doubts": ["Some of these results are doubtful; see the notes after them."], "energies_eV": {"barrier for hopping, in the easiest direction": {"r²SCAN+rVV10": 0.187, "PBEsol": 0.266, "RPBE": 0.169}, "adsorption energy": {"r²SCAN+rVV10": -2.304, "PBEsol": -2.632, "RPBE": -1.745}}, "agreement_between_methods": ["The barrier for hopping spans 0.097 eV among these 3 methods, or 47% of their mean size.", "The adsorption energy spans 0.887 eV among these 3 methods, or 40% of their mean size.", "They agree on the sign of each energy that more than one of them gives."], "rates_per_second": {"about": "At 25, 100, 250 and 400 °C, for crossing one copy of that saddle from the site that its barrier counts from, by transition-state theory with no tunnelling or recrossing. Every method takes r²SCAN+rVV10's prefactors, which treat the adatom alone, on a held slab, as a quantum harmonic oscillator. The prefactors haven't been checked against measurements, and an error of 0.1 eV in a barrier changes a rate 49-fold at 25 °C and 5.6-fold at 400 °C.", "hopping, in the easiest direction": {"prefactor": "1.6e12, 1.6e12, 1.6e12, 1.6e12 (from vibrations of 1.5, 2.3 and 3.7 THz at the site, and 2.0 and 3.8 THz across the saddle)", "note": "The barrier is under 3 kT from 400 °C in RPBE. The motion is then no longer by separate hops, and the rate is only a scale.", "r²SCAN+rVV10": "1.1e9, 4.8e9, 2.6e10, 6.4e10", "PBEsol": "5.2e7, 4.1e8, 4.4e9, 1.6e10", "RPBE": "2.2e9, 8.4e9, 3.8e10, 8.8e10", "fastest_over_slowest": "44, 20, 8.6, 5.3"}}, "routes_in_r²SCAN+rVV10": {"barrier for hopping, in the easiest direction": "Routes of this height span the whole plane. On the corrected potential one of them has 2 moves, of 2.4 and 0.4 Å, and advances by (-2.7, 0.0) Å."}, "sites_and_saddles_in_r²SCAN+rVV10": {"lowest site": {"place": "0.2 Å from a long bridge (the lattice's own site)", "nearest_neighbours_A": "2 Ag at 2.77, 1 Ag at 2.98, 1 Ag at 3.00", "height_over_the_clean_slab's_outermost_atom_A": 2.13, "most_displaced_atom_of_the_slab": "Ag, by 0.27 Å", "adatom's_Bader_charge_e": 0.39, "adatom's_Hirshfeld_moment_muB": 4.4, "cell's_moment_muB": 3.93, "change_in_the_work_function_eV": -0.44, "atoms_around_the_adatom_A": "Mo 0.00 0.00 0.00; Ag 0.96 1.40 -2.19; Ag -1.00 -1.37 -2.19; Ag 1.73 -1.22 -2.09; Ag -1.77 1.25 -2.07; Ag -0.01 -3.91 -2.11; Ag 3.69 1.31 -2.11; Ag -0.02 3.94 -2.12; Ag -3.73 -1.30 -2.12"}, "saddle of the hop": {"energy_over_the_lowest_site_eV": 0.187, "place": "a short bridge", "nearest_neighbours_A": "2 Ag at 2.74", "height_over_the_clean_slab's_outermost_atom_A": 2.25, "most_displaced_atom_of_the_slab": "Ag, by 0.22 Å", "adatom's_Bader_charge_e": 0.37, "adatom's_Hirshfeld_moment_muB": 4.53, "cell's_moment_muB": 3.99, "change_in_the_work_function_eV": -0.49, "adatom's_rough_share_of_the_motion_along_the_path": 0.96, "atoms_around_the_adatom_A": "Mo 0.00 0.00 0.00; Ag -1.40 0.06 -2.35; Ag 1.42 -0.05 -2.34; Ag -0.40 -2.47 -2.15; Ag 0.45 2.48 -2.15; Ag -2.28 2.64 -2.22; Ag 2.33 -2.63 -2.22"}}, "clean_surface": {"work_function_eV": {"r²SCAN+rVV10": 4.54, "PBEsol": 4.6, "RPBE": 4.26}, "top_layer's_d_band_centre_from_the_Fermi_level_eV": {"r²SCAN+rVV10": {"Ag": -4.52}}}, "free_atom": {"moment_muB": {"r²SCAN+rVV10": 6.0, "PBEsol": 6.0, "RPBE": 6.0}}, "notes_on_the_results": {"doubts": ["The clean slab takes another structure in PBEsol and RPBE than in r²SCAN+rVV10, so their values are for unlike surfaces."]}, "run_times": ["r²SCAN+rVV10 relaxation of a bulk metal in the DFT code (1 atoms): 9 s on 8 vCPUs (AMD EPYC).", "r²SCAN+rVV10 relaxation of a clean slab (64 atoms): 384 s on 16 vCPUs (AMD EPYC).", "search for sites and paths on the learned potential PET-MAD-S v1.6.0 (65 atoms): 338 s on 8 vCPUs (AMD EPYC).", "r²SCAN+rVV10 single points that steer the search in the DFT code, 7 runs (65 atoms): 76 to 273 s each on 16 vCPUs (AMD EPYC, Intel Xeon).", "search for sites and paths on the learned potential PET-OMat-S v1.0.0, corrected to the DFT points so far, 3 runs (65 atoms): 259 to 463 s each on 8 vCPUs (AMD EPYC, Intel Xeon).", "r²SCAN+rVV10 points that settle a minimum, and its search for lower states, in the DFT code (65 atoms): 457 s on 16 vCPUs (AMD EPYC).", "r²SCAN+rVV10 points that settle a saddle, and its search for lower states, in the DFT code (65 atoms): 573 s on 16 vCPUs (AMD EPYC).", "r²SCAN+rVV10 single point of a clean slab, with the search for lower states, in the DFT code (64 atoms): 470 s on 16 vCPUs (AMD EPYC).", "r²SCAN+rVV10 states of a free atom in the DFT code (1 atoms): 25 s on 8 vCPUs (AMD EPYC).", "r²SCAN+rVV10 single points for the adatom's vibrations in the DFT code, 2 runs (65 atoms): 1,295 to 1,533 s each on 16 vCPUs (Intel Xeon).", "PBEsol relaxation of a bulk metal in the DFT code (1 atoms): 8 s on 8 vCPUs (AMD EPYC).", "PBEsol relaxation of a clean slab, 2 runs (64 atoms): 21 to 218 s each on 16 vCPUs (AMD EPYC).", "PBEsol single point of a clean slab, with the search for lower states, in the DFT code (64 atoms): 942 s on 16 vCPUs (Intel Xeon).", "PBEsol states of a free atom in the DFT code (1 atoms): 10 s on 8 vCPUs (AMD EPYC).", "PBEsol points that settle a minimum, and its search for lower states, in the DFT code (65 atoms): 1,629 s on 16 vCPUs (Intel Xeon).", "PBEsol points that settle a saddle, and its search for lower states, in the DFT code (65 atoms): 1,490 s on 16 vCPUs (Intel Xeon).", "RPBE relaxation of a bulk metal in the DFT code (1 atoms): 7 s on 8 vCPUs (AMD EPYC).", "RPBE relaxation of a clean slab, 2 runs (64 atoms): 26 to 235 s each on 16 vCPUs (AMD EPYC).", "RPBE single point of a clean slab, with the search for lower states, in the DFT code (64 atoms): 835 s on 16 vCPUs (Intel Xeon).", "RPBE states of a free atom in the DFT code (1 atoms): 9 s on 8 vCPUs (AMD EPYC).", "RPBE points that settle a minimum, and its search for lower states, in the DFT code (65 atoms): 850 s on 16 vCPUs (Intel Xeon).", "RPBE points that settle a saddle, and its search for lower states, in the DFT code (65 atoms): 1,108 s on 16 vCPUs (Intel Xeon)."]}